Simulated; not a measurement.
{"formula": "Bi", "space_group": "R-3m", "property": "dilute substitutional solute", "of": {"solute": "Cu"}, "method": {"name": "r²SCAN+rVV10 supercell, relaxed in a fixed cell and corrected for its strain", "program": "dft", "known_error": "In pure non-magnetic metals, plain r²SCAN missed 22 measured heats of solution by 0.13 eV on average and up to 0.5, 32 changes of volume by 0.6 Å³ and up to 3.8, with transition metals' the worst, and 18 bindings with a vacancy by 0.07 eV and up to 0.2, and all three heats at saturation were 0.3 to 0.7 eV too high."}, "notes": ["One atom of Cu took the place of one of Bi in a supercell of 50 atoms that repeats every 12.0 Å, and the atoms were relaxed in the fixed cell.", "No site between the atoms was calculated. Each relaxation kept its starting symmetry, so a lower form with less would have been missed. Zero-point motion and the entropy of vibrations are left out.", "The values leave out spin–orbit coupling."], "structure": {"cell": {"a": 4.52, "c": 12.042}, "sites": [["Bi", "6c", 0, 0, 0.2336]], "relaxed_in": "r²SCAN+rVV10", "starting_structure": "a measured one from the Crystallography Open Database"}, "values": {"replaces": "Bi", "heat_of_solution_from_its_element_eV": 1.64, "heat_of_solution_at_saturation_eV": 1.64, "change_of_volume_Å3_per_solute_atom": -25.6}, "ground_state": {"method": "r²SCAN+rVV10", "program": "dft", "energy_above_hull_meV_per_atom": 0, "magnetic_order": "none"}, "notes_on_the_results": {"notes": ["Its heat of solution is 1.64 eV, counted from fcc Cu (space group Fm-3m). None of the compounds of Cu that were calculated would form first, so the heat at saturation is the same. The higher that is, the less dissolves.", "Relaxing moves the nearest atoms: 6 Bi by 0.22 to 0.38 Å inwards. By the cell's stress and the host's bulk modulus, each atom of Cu would shrink the crystal by 25.6 Å³, or 72% of a mean atom's volume. For the fixed cell's strain, 0.04 eV has been taken off its energy there. For so large a misfit, larger cells changed the heats by up to 0.2 eV in our tests. The Cu has next to no moment."]}, "run_times": {"this_property": ["Choice of a supercell: 4 s on 16 vCPUs (AMD EPYC).", "r²SCAN+rVV10 single point, 3 runs (2 atoms, 3,125 k-points): 7 to 12 s each on 4 vCPUs (AMD EPYC), summing to 29 s.", "r²SCAN+rVV10 single point, 2 runs (50 atoms): 1.9 min (3×3×3 k-mesh, spin-polarised) and 2.3 min (5×5×5 k-mesh) on 16 vCPUs (AMD EPYC).", "r²SCAN+rVV10 relaxation in a fixed cell, 2 runs (50 atoms, 3×3×3 k-mesh): 1.9 min (5 steps) and 2.0 min (8 steps) on 16 vCPUs (AMD EPYC).", "Together these used 2.2 vCPU-hours.", "Its runs, timed or not, include those on the perfect crystal, but not any shared ones behind its elements' energies and its competing phases."]}}